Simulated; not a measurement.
{"formula": "Zr5Pb3Se", "space_group": "P6_3/mcm", "property": "phonon spectrum", "method": {"name": "harmonic phonons by finite displacements in r²SCAN", "program": "The DFT code for the forces and phonopy 4.13 for the interpolation, with our own scripts for the force constants and sums", "known_error": "In our tests on crystals that r²SCAN makes metals without moments, the entropy at 298 K was typically 2% from the measured one and at worst 13% too low (13 crystals), the highest optical frequency at Γ, without any longitudinal shift, typically 4% and at worst 14% (14), and the zone's boundary wasn't tested."}, "notes": ["The force constants are from frozen waves at 4 distinct wavevectors, on a superlattice that is at least 12 Å across.", "The electrons are smeared by 0.15 eV, which weakens any anomaly that comes from the Fermi surface.", "The sums over the modes are given whether or not the crystal survives to each temperature, and leave out anharmonicity, thermal expansion and the electrons' part.", "The k-points can move a metal's low modes far: in our tests a denser mesh raised one by half in one metal, and made a large imaginary one real in another.", "An instability that the Fermi surface causes between the calculated wavevectors could be missed, as could a weak one to a uniform strain.", "The Debye temperature is that of a Debye spectrum with the same mean frequency, and can lie far from the usual one, which rests on the sound waves.", "The dispersion's lines are in the reciprocal axes of the conventional cell, and run from Γ up to the wave that doubles the primitive cell. A point with * is interpolated, which is least sure for the lowest branches, and can make a real mode imaginary.", "The vibrations are calculated without spin–orbit coupling, which can shift them with such heavy atoms."], "values": {"has_imaginary_modes": false, "highest_frequency_cm-1": 267, "optical_frequencies_at_gamma_cm-1": [53, 53, 72, 72, 77, 77, 79, 79, 80, 86, 86, 91, 91, 92, 94, 101, 105, 105, 125, 125, 127, 130, 130, 131, 132, 154, 157, 157, 163, 163, 163, 163, 164, 164, 165, 165, 170, 176, 176, 177, 177, 180, 180, 182, 182, 196, 210, 210, 220, 227, 267], "frequencies_at_zone_boundary_cm-1": {"M": [46, 46, 48, 56, 63, 63, 65, 68, 75, 76, 77, 78, 81, 87, 94, 96, 98, 101, 103, 106, 108, 123, 127, 128, 130, 131, 132, 132, 148, 149, 150, 156, 158, 159, 162, 167, 168, 170, 170, 170, 175, 179, 179, 180, 182, 183, 184, 185, 194, 215, 221, 224, 226, 266], "A": [62, 62, 62, 62, 74, 74, 74, 74, 77, 77, 80, 80, 93, 93, 93, 93, 95, 95, 98, 98, 98, 98, 113, 113, 137, 137, 137, 137, 154, 154, 165, 165, 165, 165, 169, 169, 169, 169, 170, 170, 177, 177, 179, 179, 180, 180, 180, 180, 201, 201, 201, 201, 233, 233], "L": [67, 67, 68, 68, 74, 74, 74, 74, 80, 80, 81, 81, 85, 85, 94, 94, 96, 96, 100, 100, 106, 106, 118, 118, 144, 144, 145, 145, 149, 149, 155, 155, 158, 158, 164, 164, 166, 166, 170, 170, 175, 175, 178, 178, 183, 183, 185, 185, 202, 202, 203, 203, 229, 229]}, "dispersion_cm-1": {"(ζ, 0, 0)": {"ζ = 0": [0, 0, 0, 53, 53, 72, 72, 77, 77, 79, 79, 80, 86, 86, 91, 91, 92, 94, 101, 105, 105, 125, 125, 127, 130, 130, 131, 132, 154, 157, 157, 163, 163, 163, 163, 164, 164, 165, 165, 170, 176, 176, 177, 177, 180, 180, 182, 182, 196, 210, 210, 220, 227, 267], "ζ = 1/4*": [27, 27, 49, 52, 57, 68, 69, 72, 73, 74, 74, 80, 85, 89, 91, 92, 97, 97, 97, 105, 112, 127, 128, 128, 130, 131, 131, 132, 146, 149, 155, 159, 159, 162, 164, 164, 168, 169, 170, 171, 173, 173, 180, 180, 181, 181, 183, 183, 195, 213, 216, 222, 227, 267], "ζ = 1/2": [46, 46, 48, 56, 63, 63, 65, 68, 75, 76, 77, 78, 81, 87, 94, 96, 98, 101, 103, 106, 108, 123, 127, 128, 130, 131, 132, 132, 148, 149, 150, 156, 158, 159, 162, 167, 168, 170, 170, 170, 175, 179, 179, 180, 182, 183, 184, 185, 194, 215, 221, 224, 226, 266]}, "(ζ, ζ, 0)": {"ζ = 0": [0, 0, 0, 53, 53, 72, 72, 77, 77, 79, 79, 80, 86, 86, 91, 91, 92, 94, 101, 105, 105, 125, 125, 127, 130, 130, 131, 132, 154, 157, 157, 163, 163, 163, 163, 164, 164, 165, 165, 170, 176, 176, 177, 177, 180, 180, 182, 182, 196, 210, 210, 220, 227, 267], "ζ = 1/3*": [42, 48, 48, 61, 63, 67, 67, 69, 69, 70, 70, 92, 92, 92, 92, 93, 95, 101, 101, 106, 106, 125, 125, 128, 128, 130, 130, 132, 148, 152, 152, 152, 158, 158, 162, 163, 166, 171, 171, 175, 179, 179, 181, 181, 181, 181, 184, 185, 192, 219, 219, 225, 225, 266], "ζ = 1/2": [46, 46, 48, 56, 63, 63, 65, 68, 75, 76, 77, 78, 81, 87, 94, 96, 98, 101, 103, 106, 108, 123, 127, 128, 130, 131, 132, 132, 148, 149, 150, 156, 158, 159, 162, 167, 168, 170, 170, 170, 175, 179, 179, 180, 182, 183, 184, 185, 194, 215, 221, 224, 226, 266]}, "(0, 0, ζ)": {"ζ = 0": [0, 0, 0, 53, 53, 72, 72, 77, 77, 79, 79, 80, 86, 86, 91, 91, 92, 94, 101, 105, 105, 125, 125, 127, 130, 130, 131, 132, 154, 157, 157, 163, 163, 163, 163, 164, 164, 165, 165, 170, 176, 176, 177, 177, 180, 180, 182, 182, 196, 210, 210, 220, 227, 267], "ζ = 1/4*": [34, 34, 56, 65, 65, 70, 70, 76, 76, 78, 83, 84, 85, 85, 88, 88, 89, 97, 100, 103, 103, 116, 116, 127, 133, 133, 135, 143, 146, 146, 159, 162, 163, 163, 165, 165, 169, 172, 172, 172, 172, 173, 173, 178, 182, 182, 189, 189, 203, 206, 208, 208, 211, 259], "ζ = 1/2": [62, 62, 62, 62, 74, 74, 74, 74, 77, 77, 80, 80, 93, 93, 93, 93, 95, 95, 98, 98, 98, 98, 113, 113, 137, 137, 137, 137, 154, 154, 165, 165, 165, 165, 169, 169, 169, 169, 170, 170, 177, 177, 179, 179, 180, 180, 180, 180, 201, 201, 201, 201, 233, 233]}}, "density_of_states": {"bin_width_cm-1": 20, "percent_of_modes": [0, 1, 3, 15, 14, 8, 8, 12, 18, 11, 6, 1, 1, 1]}, "mean_frequency_cm-1": 135, "mean_frequency_by_element_cm-1": {"Zr": 150, "Pb": 99, "Se": 165}, "debye_temperature_of_the_mean_frequency_K": 258, "widest_gap_cm-1": 0, "zero_point_energy_meV_per_atom": 25.0, "vibrational_free_energy_meV_per_atom": {"50 K": 24, "100 K": 19, "200 K": -4, "298 K": -38, "600 K": -188, "1000 K": -446}, "vibrational_entropy_J_per_K_mol_atoms": {"50 K": 4.7, "100 K": 14.4, "200 K": 28.9, "298 K": 38.3, "600 K": 55.4, "1000 K": 68.0}, "isochoric_heat_capacity_J_per_K_mol_atoms": {"50 K": 9.5, "100 K": 18.2, "200 K": 22.9, "298 K": 24.0, "600 K": 24.7, "1000 K": 24.9}, "isochoric_specific_heat_at_298_K_J_per_g_K": 0.187, "mean_on_site_force_constant_N_per_m": {"Zr": 130, "Pb": 139, "Se": 144}, "rms_displacement_along_one_axis_at_298_K_Å": {"Zr": 0.076, "Pb": 0.074, "Se": 0.079}, "rms_displacement_along_one_axis_at_0_K_Å": {"Zr": 0.038, "Pb": 0.031, "Se": 0.039}, "rms_displacement_by_axis_at_298_K_Å": {"Zr": {"c": 0.083, "perpendicular to c": 0.073}, "Pb": {"c": 0.082, "perpendicular to c": 0.07}, "Se": {"c": 0.063, "perpendicular to c": 0.086}}}, "structure": {"cell": {"a": 8.714, "c": 6.119}, "sites": [["Zr", "4d", "1/3", "2/3", 0], ["Zr", "6g", 0.261, 0, 0.25], ["Pb", "6g", 0.605, 0, 0.25], ["Se", "2b", 0, 0, 0]], "relaxed_in": "r²SCAN", "starting_structure": "a calculated one from the Open Quantum Materials Database"}, "ground_state": {"method": "r²SCAN", "program": "dft", "energy_above_hull_meV_per_atom": 0, "magnetic_order": "none"}, "notes_on_the_results": {"notes": ["The zone's boundary is listed only where a wave doubles the cell. The softest mode there has 74% of its kinetic energy on Pb and 26% on Zr, and moves the atoms mostly along c. Pb moves furthest.", "The spectrum has no gap wider than 6 cm⁻¹."]}, "run_times": {"this_property": ["r²SCAN single point, 30 runs: from 34 s (18 atoms, 288 k-points) to 5.6 min (36 atoms, 144 k-points) on 16 vCPUs, summing to 82 min.", "phonopy, phonon spectrum and thermal properties from given force constants (18 atoms): 2 s on 4 vCPUs (AMD EPYC).", "phonopy, phonon density of states from given force constants (18 atoms): 1 s on 4 vCPUs (AMD EPYC).", "phonopy, phonon dispersion from given force constants (18 atoms): 1 s on 4 vCPUs (AMD EPYC).", "Together these used 22 vCPU-hours."]}}